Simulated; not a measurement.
{"formula": "TlPbO(AsO4)", "space_group": "C2/c", "property": "band gap", "method": {"name": "HSE06, without phonons or spin–orbit coupling, but for the values that name the coupling", "program": "dft", "known_error": "In our tests on 150 semiconductors to which it gave 1 to 4 eV, HSE06 missed the measured gap by 0.3 eV on average, and was up to about 1 eV too narrow in ionic ones."}, "notes": ["HSE06's band edges were sought on its k-mesh, at points where the ground state's bands lie at or near their edges, and where its own levels pointed to a narrower gap. So a place that symmetry doesn't fix is usually taken from those bands, and is only rough.", "The change that spin–orbit coupling makes to the gap is from HSE06 made self-consistent with it.", "In our tests on 16 gaps under 4 eV, HSE06 with the coupling was 0.2 eV narrower than measured on average, and it can be 1 eV narrower in an ionic crystal.", "Coordinates of k are in the reciprocal axes of the conventional cell."], "values": {"band_gap_eV": 3.66, "gap_type": "indirect", "valence_top_at": "zone-boundary point k = (0.5, 0.5, 0)", "conduction_bottom_at": "near k = (0.24, 0.05, −0.04)", "least_direct_gap_eV": 3.75, "least_direct_gap_at": "near k = (0.2, 0, −0.02)", "band_gap_with_spin_orbit_eV": 3.61, "least_direct_gap_with_spin_orbit_eV": 3.69}, "structure": {"cell": {"a": 7.133, "b": 10.017, "c": 7.215, "beta": 112.19}, "sites": [["Tl", "4a", 0, 0, 0], ["Pb", "4e", 0, 0.327, 0.25], ["As", "4e", 0, 0.6789, 0.25], ["O", "4e", 0, 0.095, 0.25], ["O", "8f", 0.1153, 0.223, 0.6296], ["O", "8f", 0.1642, 0.4178, 0.9308]], "relaxed_in": "r²SCAN", "starting_structure": "a calculated one from the Alexandria database"}, "ground_state": {"method": "r²SCAN", "program": "dft", "energy_above_hull_meV_per_atom": 0, "band_gap_eV": 2.78, "band_gap_with_spin_orbit_eV": 2.74, "magnetic_order": "none"}, "run_times": {"this_property": ["HSE06 single point with band energies, 2 runs (16 atoms): 19 s (18 k-points, bands at 3 k-points) and 23 s (45 k-points, bands at 9 k-points) on 16 vCPUs (Intel Xeon).", "HSE06+SOC single point with band energies (16 atoms, 18 k-points, bands at 3 k-points): 2.0 min on 16 vCPUs (Intel Xeon).", "Together these used 44 vCPU-minutes."]}}